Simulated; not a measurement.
{"formula": "YbAs", "space_group": "Fm-3m", "property": "relaxed structure and ground state", "method": {"name": "optB86b-vdW", "program": "VASP 6.6.1", "in_general": "The crystal is relaxed with density functional theory in VASP, a plane-wave PAW code, using optB86b-vdW, a nonlocal van der Waals functional, with spin. DFT starts from a learned potential's guess (PET-MAD or PET-OMat) where that lies near the starting structure, and from the starting structure too where the guess goes far. A few collinear magnetic orders are tried wherever a moment survives, and the relaxation keeps the starting symmetry unless such an order lowers it. All this is at 0 K, for perfectly ordered crystals, without zero-point energy, spin–orbit coupling or a Hubbard U. VASP gives the energies, forces and stresses, and our own optimiser moves the atoms and the cell, with the stress corrected for the finite cutoff."}, "notes": ["Yb's 4f electrons are in the valence. Functionals often place such levels poorly, and we haven't tested optB86b-vdW on them."], "structure": {"cell": {"a": 5.747}, "sites": [["Yb", "4a", 0, 0, 0], ["As", "4b", 0.5, 0.5, 0.5]], "relaxed_in": "optB86b-vdW", "starting_structure": "a measured one from the Crystallography Open Database", "before_relaxation": {"space_group": "Fm-3m", "cell": {"a": 5.698}, "sites": [["Yb", "4a", 0, 0, 0], ["As", "4b", 0.5, 0.5, 0.5]]}}, "values": {"volume_Å3_per_atom": 23.73, "density_g_per_cm3": 8.68, "formation_energy_eV_per_atom": -1.203, "band_gap_eV": 0.0, "magnetic_order": "none"}, "measured": ["Measured at an unlisted temperature: a = 5.698 Å (Wyckoff, Crystal Structures, volume 1, 1963; COD 9008770). The relaxed volume is 2.6% larger."], "notes_on_the_results": {"notes": ["Relaxed YbAs: space group Fm-3m, 2 atoms in the primitive cell, 23.73 Å³ per atom, 8.68 g/cm³", "Neighbours: Yb has 6 As at 2.87 Å [YbAs₆ octahedron]. As has 6 Yb at 2.87 Å.", "DFT ends in this structure both from the starting structure and from a learned potential's guess.", "Formation energy: −1.203 eV per atom, from fcc Yb (space group Fm-3m) and grey As (space group R-3m).", "Magnetism: no moments. No lower state came from starting with parallel spins.", "Band gap (optB86b-vdW): none, so it is a metal. The density of states at the Fermi level, averaged over about 0.1 eV, is 1.57 per eV per atom."]}, "run_times": {"this_calculation": ["VASP, optB86b-vdW single point, 4 runs (2 atoms, light settings): from 17 s (1,024 k-points) to 31 s (1,024 k-points, spin-polarised) on 16 vCPUs, summing to 94 s.", "The learned potential PET-OMat, finite-difference Hessian to precondition DFT's relaxation, 3 runs (2 atoms): 8 to 13 s each on 4 vCPUs (Intel Xeon), summing to 33 s.", "VASP, optB86b-vdW relaxation, 3 runs (2 atoms): from 54 s (7×7×7 k-mesh, 4 steps) to 1.8 min (1,024 k-points, 5 steps) on 16 vCPUs, summing to 4.1 min.", "VASP, optB86b-vdW single point with band energies (2 atoms, 1,024 k-points, bands at 96 k-points): 37 s on 16 vCPUs (AMD EPYC).", "Together these used 1.7 vCPU-hours."]}}